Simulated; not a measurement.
{"formula": "Zr2At3Cl3", "space_group": "Amm2", "property": "spin–orbit splittings at the band edges", "method": {"name": "r²SCAN with spin–orbit coupling", "program": "dft", "known_error": "In our tests on 11 semiconductors with no atom heavier than tellurium, r²SCAN's split-off energies were typically 5% under the measured ones (in Carrier and Wei, arXiv:cond-mat/0403409), while its gaps are usually too narrow, and its spin splittings have had only one test against measurement (Sakano et al., arXiv:1205.3005)."}, "notes": ["The bands, and so the gap, were made self-consistent with spin–orbit coupling, with no atom moved.", "Coordinates of k are in the reciprocal axes of the conventional cell.", "The remaining notes are on the crystal's structure and ground state.", "Nearly all the compounds of At from which the hull is built are copies of like elements' compounds, so a missing competing phase is likelier than usual.", "Spin–orbit coupling, left out unless a result names it, is strong in At. In our r²SCAN tests it raised four astatides' formation energies by 0.2 eV per At atom, lowered KAtF₄'s by as much, and narrowed the astatides' gaps by up to 0.9 eV."], "caution": "Some of these results are doubtful; see the notes after them.", "structure": {"cell": {"a": 6.298, "b": 12.189, "c": 7.346}, "sites": [["Zr", "4c", 0.2374, 0, 0], ["At", "2a", 0, 0, 0.3483], ["At", "4e", 0.5, 0.1845, 0.1484], ["Cl", "2b", 0.5, 0, 0.7264], ["Cl", "4d", 0, 0.1399, 0.8395]], "relaxed_in": "r²SCAN+rVV10", "starting_structure": "a guess, made by putting other elements into another crystal's structure, with its cell estimated from like compounds, by learned potentials and a fit to DFT's volumes"}, "values": {"r²SCAN_gap_without_the_coupling_eV": 0.25, "r²SCAN_gap_with_the_coupling_eV": 0.23, "valence_top_at": "near k = (0.5, 0.91, 0.29)", "conduction_bottom_at": "near k = (0.03, 0.5, 0.5)", "valence_spin_splitting_meV": 8, "conduction_spin_splitting_meV": 5, "conduction_spin_splitting_coefficient_α_eV_Å": 0.09}, "ground_state": {"method": "r²SCAN+rVV10", "program": "dft", "energy_above_hull_meV_per_atom": 29, "magnetic_order": "none"}, "notes_on_the_results": {"notes": ["r²SCAN's gap with the coupling, 0.23 eV, is well under HSE06's with spin–orbit coupling, 0.70, which can make the spin splittings many times too large.", "Without the coupling, neither edge is a threefold level that lies clear of the other bands, so no split-off energy is given.", "Spins at the valence edge: the band's two branches lie 8.2 meV apart. The edge is a valley away from the k-points at which time reversal makes them meet, so it has no linear coefficient. Of such points the band comes nearest to the edge at the zone-boundary point k = (0.5, 1, 0), 12 meV lower, near which its branches part by 2αk, with α of 0.23 eV Å along [1 0 0], 0.12 along [0 1 0], and next to nothing at right angles to both.", "Spins at the conduction edge: the band's two branches lie 5.5 meV apart. The edge lies 0.031 Å⁻¹ from the zone-boundary point k = (0, 0.5, 0.5), where time reversal makes them meet, and 1.4 meV lower than the band there. Near that point they part by 2αk, with a linear coefficient α of 0.09 eV Å along [1 0 0], 0.06 roughly along [0 1 3], and next to nothing at right angles to both. The spins mix Rashba's pattern with Dresselhaus's. Their component along any one axis makes up at most 69% of their squared length, with each direction of k weighted by its splitting squared. The points that are equivalent to it, or nearly, have other axes, and over them all the share is 56%. Rashba's pattern makes up 50% of the spins' squared length, with the same weights.", "The remaining notes are on the crystal's structure and ground state.", "In r²SCAN+rVV10, a gap as narrow as this crystal's is often half the real one, or less."]}, "run_times": {"this_property": ["r²SCAN single point, 2 runs (8 atoms): 15 s (36 k-points) and 23 s (120 k-points) on 4 vCPUs (Intel Xeon).", "r²SCAN single point with band energies (8 atoms, 96 k-points, bands at 97 k-points): 43 s on 16 vCPUs (Intel Xeon).", "r²SCAN single point with band energies (8 atoms, 96 k-points, bands at 43 k-points): 64 s on 4 vCPUs (Intel Xeon).", "r²SCAN+SOC single point with band energies (8 atoms, 72 k-points, with a search for the band edges over many further k-points): 7.2 min on 16 vCPUs (Intel Xeon).", "Together these used 2.2 vCPU-hours."]}}